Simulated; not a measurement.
{"formula": "PdCu14Ge", "space_group": "Amm2", "property": "Bader charges", "method": {"name": "r²SCAN, with Bader's analysis of the density", "program": "our DFT code", "known_error": "In our tests on over 100 crystals, our DFT code's and VASP's mean charges of an element differed by 0.01 e in the median, and by about 0.3 e at most, in perchlorates, where our DFT code's match a calculation with all the electrons."}, "notes": ["Sites are numbered by element in the order of the structure's list, and are given only where an element's atoms differ by 0.05 e or more.", "A Bader charge is not an oxidation state: in a salt it's usually smaller, and in an alloy it also counts how the atoms share the space.", "Our own script averages the atoms' charges, and gives any maximum of the density on a bond between two like atoms of a non-metal or metalloid to those atoms.", "Electrons between the atoms, as in an electride, count as an atom's unless the density has a maximum there."], "structure": {"cell": {"a": 8.404, "b": 5.087, "c": 8.915}, "sites": [["Pd", "2a", 0, 0, 0], ["Cu", "2b", 0.5, 0, 0.173], ["Cu", "2b", 0.5, 0, 0.6712], ["Cu", "4c", 0.2514, 0, 0.3357], ["Cu", "4c", 0.2583, 0, 0.8352], ["Cu", "4d", 0, 0.2501, 0.2503], ["Cu", "4e", 0.5, 0.2478, 0.4216], ["Cu", "8f", 0.2576, 0.2494, 0.5882], ["Ge", "2a", 0, 0, 0.5011]], "relaxed_in": "r²SCAN", "starting_structure": "a calculated one from the Alexandria database"}, "values": {"mean_charges_e": {"Pd": -0.43, "Cu": 0.02, "Ge": 0.08}, "charges_of_unlike_sites_e": {"Cu1": 0.01, "Cu2": 0.0, "Cu3": 0.01, "Cu4": 0.03, "Cu5": 0.07, "Cu6": 0.01, "Cu7": 0.03}, "mean_basin_volumes_Å3": {"Pd": 15.2, "Cu": 11.5, "Ge": 13.9}}, "ground_state": {"method": "r²SCAN", "program": "our DFT code", "energy_above_hull_meV_per_atom": 29, "magnetic_order": "none"}, "run_times": {"this_property": ["Our DFT code, r²SCAN single point with Bader charges (16 atoms, 1,200 k-points): 96 s on 16 vCPUs (Intel Xeon)."]}}